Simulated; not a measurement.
{"formula": "SrCa2Fe6As6", "space_group": "C2/m", "property": "Bader charges", "method": {"name": "r²SCAN, with Bader's analysis of the density", "program": "our DFT code", "known_error": "In our tests on over 100 crystals, our DFT code's and VASP's mean charges of an element differed by 0.01 e in the median, and by about 0.3 e at most, in perchlorates, where our DFT code's match a calculation with all the electrons."}, "notes": ["A Bader charge is not an oxidation state: in a salt it's usually smaller, and in an alloy it also counts how the atoms share the space.", "Our own script averages the atoms' charges, and gives any maximum of the density on a bond between two like atoms of a non-metal or metalloid to those atoms.", "Electrons between the atoms, as in an electride, count as an atom's unless the density has a maximum there.", "The remaining notes are on the crystal's structure and ground state.", "r²SCAN puts the magnetic metals Cr, Fe and Co too low in energy beside many of their compounds, so one that has been made can seem unstable, most of all where that element is among its competing phases.", "In square sheets of Fe in tetrahedra, r²SCAN gives moments that are too large, and often a gap. Real crystals with such sheets are mostly metals, with smaller moments or, as in FeSe and LiFeAs, no magnetic order.", "r²SCAN can give a metal moments that are too large, or that the real one lacks, and can choose the wrong order."], "structure": {"cell": {"a": 16.804, "b": 5.432, "c": 6.813, "beta": 113.11}, "sites": [["Sr", "2a", 0, 0, 0], ["Ca", "4i", 0.3317, 0, 0.664], ["Fe", "4h", 0, 0.2472, 0.5], ["Fe", "8j", 0.1671, 0.2486, 0.8346], ["As", "4i", 0.1228, 0, 0.5145], ["As", "4i", 0.2127, 0, 0.1575], ["As", "4i", 0.4545, 0, 0.1824]], "relaxed_in": "r²SCAN", "starting_structure": "a calculated one from the Materials Project"}, "values": {"mean_charges_e": {"Sr": 1.44, "Ca": 1.47, "Fe": 0.48, "As": -1.21}, "mean_basin_volumes_Å3": {"Sr": 18.6, "Ca": 14.8, "Fe": 13.0, "As": 26.6}}, "ground_state": {"method": "r²SCAN", "program": "our DFT code", "energy_above_hull_meV_per_atom": 8, "magnetic_order": "antiferromagnetic"}, "run_times": {"this_property": ["Our DFT code, r²SCAN single point with Bader charges (30 atoms, 160 k-points, spin-polarised): 3.1 min on 16 vCPUs (AMD EPYC)."]}}